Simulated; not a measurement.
{"formula": "HfTiS6", "space_group": "Pm", "property": "dielectric response", "method": {"name": "r²SCAN perturbation theory for the field, and r²SCAN+rVV10 finite displacements for the vibrations, at 0 K", "program": "dft", "known_error": "In our tests against measurements, in r²SCAN, electronic permittivities over 5, in transition metals' compounds, were typically 16% too high (12 crystals), and static ones under 20 in those compounds were 13% off (10, mostly measured at room temperature)."}, "notes": ["In our tests on crystals that have gaps under 1.5 eV and no Pb or Bi, the electronic permittivity was up to 40% off.", "The indices and the reflectance, at normal incidence, hold well below the gap and above the vibrations, and the polarisability is by Clausius and Mossotti's relation. A single permittivity is a mean over directions, and the single index and the reflectance follow from the mean electronic permittivity. The principal indices are listed lowest first, and the birefringence is their spread.", "Tensors have x along a and y in the plane of a and b, and a Born tensor is that of the atom at its site's listed position, with a row for each direction of the field. An element's sites are numbered in the structure's order.", "The listed frequencies are harmonic, at Γ and transverse, with each degenerate set given once. Stability away from Γ wasn't calculated.", "The static permittivity is for a cell that keeps its shape, so it leaves out any part from a piezoelectric strain.", "The values leave out spin–orbit coupling."], "caution": "Some of these results are doubtful; see the notes after them.", "values": {"static_permittivity": 11.7, "electronic_permittivity": 8.14, "ionic_permittivity": 3.54, "refractive_index": 2.85, "principal_refractive_indices": [2.415, 2.915, 3.176], "birefringence": 0.761, "reflectance_below_the_gap": 0.231, "electronic_polarisability_Å3_per_formula_unit": 26.3, "static_permittivity_tensor": [[10.7, 0, 0.02], [0, 18.1, 0], [0.02, 0, 6.32]], "electronic_permittivity_tensor": [[8.5, 0, 0], [0, 10.1, 0], [0, 0, 5.83]], "born_charges_e": [{"site": "Hf", "mean": 3.48, "tensor": [[2.6, 0, 0.01], [0, 5.49, 0], [0.03, 0, 2.33]]}, {"site": "Ti", "mean": 3.2, "tensor": [[2.49, 0, 0.03], [0, 5.69, 0], [0.02, 0, 1.4]]}, {"site": "S1", "mean": -0.69, "tensor": [[-0.26, 0, -0.16], [0, -1.56, 0], [-0.71, 0, -0.26]]}, {"site": "S2", "mean": -1.83, "tensor": [[-1.9, 0, -0.02], [0, -2.62, 0], [-0.01, 0, -0.95]]}, {"site": "S3", "mean": -0.64, "tensor": [[-0.08, 0, 0.15], [0, -1.59, 0], [0.7, 0, -0.25]]}, {"site": "S4", "mean": -0.88, "tensor": [[-0.45, 0, -0.03], [0, -1.56, 0], [-0.58, 0, -0.63]]}, {"site": "S5", "mean": -0.83, "tensor": [[-0.24, 0, 0.03], [0, -1.61, 0], [0.57, 0, -0.64]]}, {"site": "S6", "mean": -1.8, "tensor": [[-2.17, 0, -0.01], [0, -2.24, 0], [-0.01, 0, -1.01]]}], "infrared_active_frequencies_cm-1": [74, 83, 96, 100, 121, 122, 153, 212, 215, 217, 238, 263, 263, 268, 295, 304, 324, 338, 376, 523, 573], "permittivity_that_each_adds": [0.01, 0.01, 0.01, 0.03, 0.01, 0.0, 0.0, 0.04, 0.4, 0.81, 0.13, 1.63, 0.05, 0.05, 0.01, 0.19, 0.05, 0.0, 0.07, 0.01, 0.01], "other_optical_frequencies_cm-1": [], "highest_polar_longitudinal_frequency_cm-1": 575}, "structure": {"cell": {"a": 5.057, "b": 3.504, "c": 8.9, "beta": 97.42}, "sites": [["Hf", "1a", 0, 0, 0], ["Ti", "1b", 0.4307, 0.5, 0.693], ["S", "1a", 0.1906, 0, 0.5274], ["S", "1a", 0.4762, 0, 0.8937], ["S", "1a", 0.5918, 0, 0.525], ["S", "1b", 0.2493, 0.5, 0.1775], ["S", "1b", 0.8384, 0.5, 0.1812], ["S", "1b", 0.952, 0.5, 0.7899]], "relaxed_in": "r²SCAN+rVV10", "starting_structure": "a calculated one from the Open Quantum Materials Database"}, "ground_state": {"method": "r²SCAN+rVV10", "program": "dft", "energy_above_hull_meV_per_atom": 11, "magnetic_order": "none"}, "notes_on_the_results": {"notes": ["Light that passes straight through the layers has indices of 2.915 and 3.176, which differ by 0.261. The least direct gap is only 0.87 eV in r²SCAN+rVV10, whose gaps are usually too narrow, so the electronic permittivity and the figures that grow with it may be too large. In our tests r²SCAN's ε∞ was 7% above measurement in GaAs, but 29% in Cu₂O, whose band edge has d states.", "For a field straight across the layers the static permittivity is 6.32. Of the 3.54 that the ions add to the mean permittivity, 1.63 comes from the vibration at 263 cm⁻¹ (kinetic energy 58% Ti and 42% S), 0.81 from that at 217 cm⁻¹ (71% S and 29% Hf) and 0.40 from that at 215 cm⁻¹ (97% S). The polar vibrations' mean frequency, weighted by what each adds and taken over inverse squares, is 246 cm⁻¹. That leaves out those under 212 cm⁻¹, which together add only 0.08.", "The lowest optical vibration's kinetic energy is 100% S, and the highest one's 98% S.", "The remaining notes are on the crystal's structure and ground state.", "At its size, the gap in r²SCAN+rVV10 is typically 20 to 40% too narrow, by our tests, and can be under half the real one."]}, "run_times": {"this_property": ["r²SCAN+rVV10 finite-difference Γ-point phonons with their ground state (8 atoms, 150 k-points): 95 s on 16 vCPUs (AMD EPYC).", "r²SCAN DFPT permittivity and Born charges with their ground state (8 atoms, 150 k-points, 702-point k-mesh for the density and further k-points of its own for the field's response): 65 s on 16 vCPUs (AMD EPYC).", "Together these used 43 vCPU-minutes."]}}